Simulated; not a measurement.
{"formula": "Hf2Se3S3", "space_group": "Pm", "property": "Seebeck coefficient against doping and temperature", "of": {"carriers": "holes"}, "method": {"name": "Boltzmann equation at a constant relaxation time, on r²SCAN's bands with spin–orbit coupling and without rVV10", "program": "The DFT code and BoltzTraP2 26.3.1", "known_error": "In our tests on 18 doped crystals with gaps under 1 eV in r²SCAN, it missed 76 measured coefficients by 24 μV/K in the median, and nine in ten by under 100. Our checks add no k-points between the lines that a note describes, so a value can occasionally be off by several times what they show, above all where many bands cross near an edge, as in a supercell."}, "notes": ["Each mass is that of one parabolic band with as many holes and the same conductivity or Seebeck coefficient. Those are of the holes alone, and count the undoped crystal's own among them.", "While one sign of carrier conducts, the coefficient depends on how the relaxation time changes with energy, and not on its length. The second set of values has scattering in proportion to the density of states, which in doped crystals missed measurements by more, nearly always falling short, and sometimes had the wrong sign.", "The highest power factor is sought among the dopings of 10¹⁷ to 10²¹ per cm³ that give the coefficient the carriers' own sign, and leave the Fermi level within 0.5 eV of the gap.", "Doping only moves the Fermi level in the static crystal's bands, which is crude at 10²¹ per cm³. Phonon drag and polarons are left out, and whether the crystal can be so doped or so heated isn't calculated."], "caution": "Some of these results are doubtful; see the notes after them.", "structure": {"cell": {"a": 5.304, "b": 3.669, "c": 9.308, "beta": 97.9}, "sites": [["Hf", "1a", 0, 0, 0], ["Hf", "1b", 0.425, 0.5, 0.6785], ["Se", "1a", 0.1709, 0, 0.4957], ["Se", "1a", 0.4748, 0, 0.8953], ["Se", "1b", 0.9495, 0.5, 0.7838], ["S", "1a", 0.5958, 0, 0.5216], ["S", "1b", 0.238, 0.5, 0.1625], ["S", "1b", 0.8454, 0.5, 0.1655]], "relaxed_in": "r²SCAN+rVV10", "starting_structure": "a calculated one from the Materials Project"}, "values": {"net_doping_per_cm3": [1e+18, 1e+19, 1e+20, 1e+21], "seebeck_coefficient_microvolt_per_K": {"300 K": [485, 290, 115, 21], "600 K": [556, 369, 178, 48], "900 K": [42, 375, 221, 73]}, "seebeck_coefficient_with_scattering_by_density_of_states_microvolt_per_K": {"300 K": [427, 236, 84, -2], "600 K": [518, 326, 144, 10], "900 K": [267, 358, 182, 27]}, "seebeck_coefficient_by_axis_microvolt_per_K": {"best conducting": {"300 K": [487, 292, 116, 18], "600 K": [566, 370, 178, 41], "900 K": [447, 406, 219, 66]}, "second": {"300 K": [480, 285, 113, 38], "600 K": [498, 372, 185, 77], "900 K": [-462, 213, 238, 103]}, "third": {"300 K": [451, 255, 84, 22], "600 K": [524, 334, 148, 47], "900 K": [221, 364, 196, 78]}}, "conductivity_over_relaxation_time_1e18_per_ohm_m_s": {"300 K": [0.057, 0.57, 5.1, 29], "600 K": [0.049, 0.48, 4.5, 29], "900 K": [0.16, 0.45, 4.0, 28]}, "conductivity_over_relaxation_time_by_axis_1e18_per_ohm_m_s": {"best conducting": {"300 K": [0.14, 1.4, 13, 71], "600 K": [0.12, 1.2, 12, 70], "900 K": [0.26, 1.1, 10, 68]}, "second": {"300 K": [0.023, 0.22, 2.0, 14], "600 K": [0.02, 0.19, 1.8, 15], "900 K": [0.21, 0.22, 1.7, 16]}, "third": {"300 K": [0.0051, 0.049, 0.33, 1.2], "600 K": [0.0033, 0.032, 0.26, 1.2], "900 K": [0.0075, 0.025, 0.21, 1.2]}}, "undoped_seebeck_coefficient_microvolt_per_K": {"600 K": -91, "900 K": -114}, "undoped_seebeck_coefficient_with_scattering_by_density_of_states_microvolt_per_K": {"600 K": 281, "900 K": 162}, "undoped_seebeck_coefficient_by_axis_microvolt_per_K": {"best conducting": {"600 K": -696, "900 K": -527}, "second": {"600 K": 641, "900 K": 405}, "third": {"600 K": 91, "900 K": 102}}, "undoped_conductivity_over_relaxation_time_1e18_per_ohm_m_s": {"600 K": 0.0079, "900 K": 0.16}, "undoped_conductivity_over_relaxation_time_by_axis_1e18_per_ohm_m_s": {"best conducting": {"600 K": 0.013, "900 K": 0.26}, "second": {"600 K": 0.01, "900 K": 0.21}, "third": {"600 K": 0.00044, "900 K": 0.0067}}, "undoped_carriers_of_each_sign_per_cm3": {"600 K": 7.7e+16, "900 K": 1.7e+18}, "fermi_level_below_the_valence_band_top_eV": {"300 K": [-0.08, -0.02, 0.07, 0.35], "600 K": [-0.22, -0.1, 0.04, 0.34], "900 K": [-0.32, -0.2, 0.0, 0.33]}, "conductivity_mass_in_electron_masses": {"300 K": [0.49, 0.5, 0.55, 0.98], "600 K": [0.58, 0.58, 0.62, 0.98], "900 K": [0.66, 0.66, 0.7, 1.0]}, "seebeck_mass_in_electron_masses": {"300 K": [0.93, 0.94, 0.92, 0.71], "600 K": [0.88, 0.88, 0.85, 0.8], "900 K": [0.84, 0.84, 0.83, 0.84]}, "highest_power_factor_over_relaxation_time_1e10_W_per_m_K2_s": {"300 K": 7.3, "600 K": 14, "900 K": 21}, "doping_at_that_power_factor_per_cm3": {"300 K": 6e+19, "600 K": 1e+20, "900 K": 2e+20}, "seebeck_coefficient_at_that_power_factor_microvolt_per_K": {"300 K": 153, "600 K": 169, "900 K": 170}, "gap_of_these_bands_eV": 0.75}, "ground_state": {"method": "r²SCAN+rVV10", "program": "dft", "energy_above_hull_meV_per_atom": 63, "magnetic_order": "none"}, "notes_on_the_results": {"notes": ["The undoped crystal's own electrons and holes change the coefficient by 10 μV/K or more up to 10¹⁸ per cm³ at 600 K and up to 10¹⁹ at 900 K, and the second set's often at heavier doping and lower temperature too. Those values hang on the gap, and on giving electrons and holes the same relaxation time. r²SCAN usually makes a gap too narrow. HSE06 gives these bands a gap of 1.21 eV.", "The bands have a gap of 0.75 eV, against a gap of 0.82 eV without spin–orbit coupling.", "Within 0.3 eV of their top, the valence bands have maxima at Γ (one valley).", "The sums count the calculated bands' states within 1.2 eV of the band edges, with BoltzTraP2's limit on the Fermi function's argument (fd._FD_XMAX) set to 60. For the second set, our script finds the mean squared velocity at each energy in bins of 0.005 meV, on up to eight randomly shifted k-meshes.", "BoltzTraP2 interpolated the bands from 803 k-points that symmetry leaves distinct, and misses further points near the edges by about 2 meV. The crystal's lattice planes lie up to 9.2 Å apart, so each k-point near a band edge was put on a line of 12 across the zone, at right angles to those planes. As a check, the sums were repeated with lines of half as many, and with a Fourier series that is smoother from one line to the next, each time with other random shifts. That changes the given tables of Seebeck coefficients and conductivities by 3% or less, with a coefficient's size taken as at least 86 μV/K and at most 500.", "The undoped values hang on the gap, and the coefficient above all on the assumption that electrons and holes have the same relaxation time. At 600 and 900 K the two sets disagree even in its sign, so the bands alone don't settle it. At 600 K they hold only for a perfect crystal, since a real one's defects can outnumber so few carriers. At 300 K so few carriers cross the gap that they aren't given.", "The values without an axis are for grains of all orientations side by side. In so low a symmetry the axes are the conductivity's principal ones, which are found anew at each doping and temperature. It can conduct under 5% as well along the third as it does at best, so the coefficient there is of little use, and a few carriers of the other sign can set it.", "The remaining notes are on the crystal's structure and ground state.", "At its size, the gap in r²SCAN+rVV10 is typically 20 to 40% too narrow, by our tests, and can be under half the real one."]}, "run_times": {"this_property": ["r²SCAN single point, 2 runs (8 atoms): 5 s (48 k-points) and 33 s (210 k-points) on 4 vCPUs.", "r²SCAN single point with band energies (8 atoms, 126 k-points, bands at 189 k-points): 30 s on 4 vCPUs (Intel Xeon 6975P-C).", "r²SCAN single point with band energies (8 atoms, 126 k-points, bands at 15 k-points): 3 s on one H100 GPU.", "r²SCAN+SOC single point with band energies, 3 runs (8 atoms, 120 k-points): from 33 s (bands at 66 k-points) to 71 s (bands at 263 k-points) on 16 vCPUs (AMD EPYC), summing to 2.7 min.", "r²SCAN+SOC single point with band energies, 2 runs (8 atoms, 120 k-points): 3.8 min (bands at 138 k-points) and 5.0 min (bands at 137 k-points) on 4 vCPUs (Intel Xeon).", "BoltzTraP2, band interpolation and Boltzmann transport, 3 runs (8 atoms, 16 bands): from 21 s to 27 s (both of those: 803 irreducible k-points) on 4 vCPUs (AMD EPYC), summing to 73 s.", "BoltzTraP2, band interpolation and search for valleys (8 atoms, 16 bands, 534 irreducible k-points): 5 s on 4 vCPUs (Intel Xeon).", "Together these used 88 vCPU-minutes and 3 s of an H100."]}}